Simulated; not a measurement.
{"formula": "KF", "space_group": "Fm-3m", "property": "the elastic constants, and the bulk, shear and Young's moduli", "method": {"name": "small strains, starting from the crystal as relaxed in revPBE+D3", "program": "our DFT code", "run_in": "revPBE+D3", "as_run": ["Our DFT code strained the relaxed crystal, in revPBE+D3."], "in_general": "The cell is strained slightly along each independent direction, its atoms are relaxed, and the elastic constants are read from the stresses, in the ground state's own method and magnetic order. The moduli are Hill's means for a dense polycrystal at 0 K. They say how a perfect crystal gives at first, and nothing of when it yields or breaks. Our DFT code, VASP or ABINIT gives the forces and stresses, and our own scripts fit the constants to them. Outside our DFT code they also relax the atoms, and they correct VASP's stress for its cutoff."}, "notes": ["Our DFT code strained the relaxed crystal, in revPBE+D3."], "structure": {"cell": {"a": 5.41}, "sites": [["K", "4a", 0, 0, 0], ["F", "4b", 0.5, 0.5, 0.5]], "relaxed_in": "revPBE+D3", "starting_structure": "a measured one from the Crystallography Open Database"}, "values": {"bulk_modulus_in_GPa": 28, "shear_modulus_in_GPa": 16, "Young's_modulus_in_GPa": 41}, "notes_on_the_results": {"notes": ["Elastic constants in GPa (atoms relaxed under strains of about 1%): C₁₁ = 62.3, C₁₂ = 11.1, C₄₄ = 12.1.", "A polycrystal, by Hill's mean: bulk modulus 28.2 GPa, shear modulus 16.4 GPa, Young's modulus 41.3 GPa, Poisson's ratio 0.26."]}, "run_times": {"this_calculation": ["Our DFT code, revPBE+D3 relaxation in a fixed cell for the elastic constants, 2 runs (2 atoms, 432 k-points, 1 step): 1 s each on 4 vCPUs (Intel Xeon)."]}}